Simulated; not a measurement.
{"property": "capture of carriers at a defect's level", "host": "monoclinic HfO₂", "formula": "HfO2", "space_group": "P2_1/c", "defect": "Lu on a site of Hf next to an interstitial Cu", "symbol": "Lu_Hf–Cu_i", "level": "(-1/-2)", "series": ["Capture at the levels of Lu_Hf–Cu_i in monoclinic HfO₂", "Capture at the (-1/-2) level of Lu_Hf in monoclinic HfO₂, alone and with a neighbouring defect", "Capture at the (-1/-2) level of Cu_i in monoclinic HfO₂, alone and with a neighbouring defect"], "method": "Every value is calculated by DFT, and not measured, in our plane-wave PAW DFT code. Each is under its method's name: the screened hybrid HSE06; DD-r²SCAN, which is r²SCAN with a share of 1/ε∞ = 0.22 of unscreened exact exchange; the middle-range hybrid HISS; or plain r²SCAN, whose gap is too narrow. The cell has 144 sites, on r²SCAN's lattice, with one mean-value k-point and smooth cutoffs centred on 510 eV (HSE06 and HISS) and 540 eV (DD-r²SCAN and r²SCAN). Each charge's start came from a search of many sites, shapes and spins in r²SCAN and HSE06, on an earlier build. HSE06 relaxed those starts. To find two states that a downhill path joins, one charge's structure is then given the other charge and relaxed. Each method relaxed both states at those spins, and followed each along the line through the minima, with closed shells kept unpolarised. Lower electronic states were searched for at both minima's structures, and not at the other points. The points take a looser SCF tolerance than the default, which moved a test's energy by under 0.2 meV. Where the carrier leaves its orbital on the defect, the difference of the two curves is extended as a straight line. Levels have Kumagai and Oba's correction (Phys. Rev. B 89, 195205), and count from that method's own band edges. The ions beyond the cell are added, as a second vibration that a point charge displaces, to the relaxation energies, Huang–Rhys factors, light, barriers and cross-sections. Cross-sections follow Alkauskas, Yan and Van de Walle (Phys. Rev. B 90, 075202), on each method's anharmonic curves. All take HSE06's electron–phonon coupling with the bands within 26 meV of the edge, uncorrected for the cell's charge, and a point charge's Sommerfeld factor at HSE06's harmonic mean mass. That analysis is by our own code. There is no spin–orbit coupling, dispersion term, vibrational entropy or narrowing of the gap by vibrations.", "lab_check": {"result": "This kind missed most of the marks that were set before it was compared with measurements. Only its levels passed. The figures are HSE06's, mostly for Si, Ge and GaN, and no gate oxide or silicon nitride was checked.", "levels": "Passed in HSE06 and DD-r²SCAN, and missed in the other two. 55 of 57 were found, and missed by 0.13 eV on average (10% of the gap), and by up to 0.67. DD-r²SCAN's missed by 0.13, HISS's by 0.18 and r²SCAN's by 0.28. Differences within a host missed by 0.14 eV, which is 90% of their mean size, though those over 0.2 eV had the right sign in 93% of pairs. The only three in oxides (Ga₂O₃ and ZnO) were all about 0.4 eV too shallow (34 to 71% of their depth). HSE06's gaps of GaN and AlN are 8% too narrow, and the other hybrids' 5 to 16% too wide. Oxides' gaps may be further off.", "relaxation_energies": "Missed. 20 were too large by 0.17 eV on average (53% of the measured mean), as an offset and not a factor, and the other hybrids' were larger still. In GaN about 0.07 eV of that comes from how the measured ones are defined. Changes within a host were good to 28%, and those over 0.1 eV had the right sign in 96% of pairs. Ten phonon energies were 37% too low, largely as they leave out the ions beyond the cell.", "light": "Missed. All 16 energies were too low, by 0.45 eV on average (17%; DD-r²SCAN's missed by 12% and HISS's by 11%) and by up to 1.3 in ZnO, though changes over 0.2 eV within a host all had the right sign. Ten widths in GaN were within 11% on average, but their order was unreliable.", "cross_sections": "Missed badly. 30 of 44 got a value. The 16 that release under three times their relaxation energy were off by a median factor of 10, and by up to 10⁵. The other 14 were off by a median factor of about 6,000, and by up to 10¹⁰ or more, nearly all too low, as were all 7 at attractive centres.", "barriers": "Missed. The cross-sections' own had a value for only 11, which missed by 0.02 eV on average, or as much as their size. Of the 16 classical barriers on the curves, 8 were under 0.1 eV, and the rest were 0.12 to 2.3 eV. So a high barrier or a small cross-section here doesn't show that the real capture is slow."}, "known_error": "A random sample, of 69 levels of 25 defects, was repeated in HSE06 in a cell about twice as large, at one k-point. In gaps over 2 eV the levels moved by 0.3% of the gap on average, the relaxation energies by 1.5% of their mean and the barriers by 5% of theirs. In narrower gaps those were 1.3%, 7% and 27%, the last mostly in a few cases. Cross-sections typically moved under twofold, but at worst by over 10⁵ (in Ge). By the later, fuller set of those repeats, about one in nine distances between the minima, and one in seven Huang–Rhys factors, moved by 10% or more. Searching 26 crossings in all coordinates changed their barriers by about 20% of their mean, and lowered 5 by over 0.1 eV. In a small cell, VASP's HSE06 repeated 172 sums of the two relaxation energies to 0.3% of their mean in the wider gaps, and to 0.5% in the narrower. In one more it ended in another electronic state, and was 55% higher. A barrier that rests on an extended curve is rough. Searching 61 defects again, with three times the random moves, found a lower state at 7 of their 183 stable charges (4%).", "definitions": "Q is the mass-weighted distance along the straight line from the higher charge's minimum (x = 0) to the lower's (x = 1). A charge's relaxation energy is its energy at the other's structure above its own minimum. Its phonon energy is from the cell's curvature along Q about that minimum, and its Huang–Rhys factor counts the phonons in its relaxation. A barrier on the curves is the least classical energy at which the two states meet, with the carrier at its band's edge. Tunnelling or a crossing off the line can make a real activation energy far lower, and a repulsive centre's field adds to it. Marcus's is (released − λ)²/4λ, for the mean relaxation energy λ, where the two are within twofold. A capture is inverted if it releases more than the final charge's relaxation energy. Light's energies are vertical ones, between the level and that band's edge. They're given where they lie in the gap and both charges keep the carrier on the defect, and don't show that it glows. A width is at half height, for a Gaussian. It takes one vibration along the line for all those in the cell, and so is narrower than they would give wherever soft and stiff ones both take part. A cross-section is for direct capture by many phonons alone, into one final structure, and is the coefficient over √(3kT/m), with the density-of-states mass. It leaves out capture through excited or hydrogen-like states, other vibrations, Auger capture and light, so a real one can be far larger. The carrier is taken to be in its band, though many oxides trap holes by themselves. A host's atom between the sites, with an empty site beside it, has sometimes just swung aside by about 1 Å, with its bonds whole. A small v is a vacancy.", "notes_with_values_in_HSE06_unless_they_name_another_method": ["In this host HSE06 traps a hole with no defect, about 0.11 eV from its band's edge. So a defect binds one only by as much as its level is deeper than that.", "Some of these results are doubtful; see the notes after them."], "band_gap_eV": {"HSE06": 5.72, "DD-r²SCAN": 6.58, "HISS": 6.58, "r²SCAN": 4.59}, "level_above_valence_band_eV": {"HSE06": 4.91, "DD-r²SCAN": 5.43, "HISS": 5.65, "r²SCAN": 4.06}, "distance_between_the_minima_u½Å": {"HSE06": 2.52, "DD-r²SCAN": 2.53, "HISS": 2.56, "r²SCAN": 2.52}, "longest_move_of_an_atom_Å": {"HSE06": 0.17, "DD-r²SCAN": 0.17, "HISS": 0.16, "r²SCAN": 0.18}, "part_of_each_relaxation_energy_from_ions_beyond_the_cell_eV": 0.28, "states": [{"charge": -1, "net_spin_μB": 1, "structure_in_HSE06": "One Lu lies on a 7-fold site of Hf, with 7 O at 2.19 to 2.31 Å and 1 Cu at 2.63 Å. One Cu lies between the sites, with 4 O at 1.95 to 2.34 Å, 3 Hf at 2.59 to 2.73 Å and 1 Lu at 2.63 Å. Those two atoms are 2.63 Å apart.", "relaxation_energy_eV": {"HSE06": 1.02, "DD-r²SCAN": 1.05, "HISS": 1.08, "r²SCAN": 0.96}, "phonon_energy_meV": {"HSE06": 30, "DD-r²SCAN": 31, "HISS": 31, "r²SCAN": 29}, "Huang_Rhys_factor": {"HSE06": 28.0, "DD-r²SCAN": 28.0, "HISS": 29.0, "r²SCAN": 27.0}}, {"charge": -2, "net_spin_μB": 0, "structure_in_HSE06": "One Lu lies on a 7-fold site of Hf, with 7 O at 2.20 to 2.32 Å and 1 Cu at 2.59 Å. One Cu lies between the sites, with 4 O at 1.96 to 2.38 Å, 4 Hf at 2.56 to 2.79 Å and 1 Lu at 2.59 Å. Those two atoms are 2.59 Å apart.", "relaxation_energy_eV": {"HSE06": 0.95, "DD-r²SCAN": 0.99, "HISS": 1.03, "r²SCAN": 0.85}, "phonon_energy_meV": {"HSE06": 32, "DD-r²SCAN": 32, "HISS": 33, "r²SCAN": 30}, "Huang_Rhys_factor": {"HSE06": 24.0, "DD-r²SCAN": 25.0, "HISS": 26.0, "r²SCAN": 22.0}}], "electron_capture": {"reaction": "Lu_Hf–Cu_i(-1) + e⁻ → Lu_Hf–Cu_i(-2)", "centre": "repulsive", "energy_released_eV": {"HSE06": 0.81, "DD-r²SCAN": 1.15, "HISS": 0.92, "r²SCAN": 0.52}, "barrier_rests_on_an_extended_curve_in": "DD-r²SCAN", "barrier_on_the_curves_eV": {"HSE06": 0.01, "DD-r²SCAN": 0.01, "HISS": 0.0, "r²SCAN": 0.04}, "Marcus's_barrier_eV": {"HSE06": 0.01, "DD-r²SCAN": 0.0, "HISS": 0.0, "r²SCAN": 0.04}, "emitted_light_eV": {"DD-r²SCAN": 0.15}, "absorbed_light_that_frees_the_carrier_eV": {"HSE06": 1.83, "DD-r²SCAN": 2.19, "HISS": 2.0, "r²SCAN": 1.48}, "direct_multiphonon_cross_section_at_300_K_cm²": {"HSE06": 1.6e-16, "DD-r²SCAN": 1.7e-16, "HISS": 1.7e-16, "r²SCAN": 5.1e-17}, "its_range_among_the_hybrids_in_decades": 0.0, "in_HSE06": {"coupling_eV_per_u½Å": 0.035, "coupling_taken_at": "Lu_Hf–Cu_i(-2)", "Sommerfeld_factor_at_300_K": 0.009, "coefficient_at_300_K_cm³_per_s": 1.5e-09, "cross_section_cm²": {"150 K": 4.5e-17, "450 K": 2.5e-16}, "its_activation_energy_near_300_K_eV": 0.04}}, "hole_capture": {"reaction": "Lu_Hf–Cu_i(-2) + h⁺ → Lu_Hf–Cu_i(-1)", "centre": "attractive", "energy_released_eV": {"HSE06": 4.91, "DD-r²SCAN": 5.43, "HISS": 5.65, "r²SCAN": 4.06}, "barrier_on_the_curves_eV": {"HSE06": "over 2.5", "DD-r²SCAN": "over 2.5", "HISS": "over 2.5", "r²SCAN": "over 2.5"}, "Marcus's_barrier_eV": {"HSE06": "over 2.5", "DD-r²SCAN": "over 2.5", "HISS": "over 2.5", "r²SCAN": "over 2.5"}, "emitted_light_eV": {"HSE06": 3.89, "DD-r²SCAN": 4.39, "HISS": 4.57, "r²SCAN": 3.11}, "its_width_at_0_K_eV": {"HSE06": 0.51, "DD-r²SCAN": 0.52, "HISS": 0.52, "r²SCAN": 0.49}, "absorbed_light_that_frees_the_carrier_eV": {"DD-r²SCAN": 6.43}, "doubts_on_the_cross_section": "In HSE06 the capture releases over three times its relaxation energy, where one vibration gives far too little, and other routes usually take over. An attractive centre often captures much faster through its hydrogen-like states.", "direct_multiphonon_cross_section_at_300_K_cm²": {"HSE06": "under 1e-24", "DD-r²SCAN": "under 1e-24", "HISS": "under 1e-24", "r²SCAN": "under 1e-24"}, "in_HSE06": {"coupling_eV_per_u½Å": 0.0061, "coupling_taken_at": "Lu_Hf–Cu_i(-1)", "Sommerfeld_factor_at_300_K": 30.0}}, "agreement_between_methods": {"the_level_lies": {"in the gap's upper half": "HSE06, DD-r²SCAN, HISS and r²SCAN"}, "the_lower_barrier_on_the_curves_is": {"the electron's": "HSE06, DD-r²SCAN, HISS and r²SCAN"}, "the_electron's_capture_is": {"not inverted": "HSE06, HISS and r²SCAN", "inverted": "DD-r²SCAN"}, "the_hole's_capture_is": {"inverted": "HSE06, DD-r²SCAN, HISS and r²SCAN"}, "range_of_λ_among_the_hybrids_as_percent_of_its_mean": 7}, "atoms_in_HSE06": {"orbital_that_takes_the_carrier": "By Löwdin's projections at x = 0.5 and one k-point, which can make like atoms differ, it has 20% on Hf1 (mostly d), 18% on Cu1 (mostly s), 16% on Hf2 (mostly d), 10% on Hf3 (mostly d) and 6% on O2 (mostly p), and 4% on the half of the atoms that is furthest from the defect.", "bonds_and_near_distances_that_change_most_Å_from_-1_to_-2": ["O5–Cu1 2.228 → 2.384", "Hf2–Cu1 2.688 → 2.576", "O2–Cu1 1.960 → 2.062", "O11–Hf2 2.176 → 2.250", "Hf3–Cu1 2.853 → 2.788", "Hf4–O5 2.087 → 2.025"], "columns": "atom | place at x = 0, in Å from the defect's middle | move to x = 1, in Å | moments at x = 0 and 1, in μB | Bader charges likewise", "nearest_atoms": ["Lu1 | -1.25 0.04 0.40 | 0.01 0.02 0.01 | 0.01 0.00 | 2.19 2.18", "Cu1 | 1.25 -0.04 -0.40 | -0.02 0.04 0.05 | 0.21 0.00 | 0.30 -0.08", "O1 | 0.08 -1.60 -0.36 | 0.00 0.02 0.00 | 0.00 0.00 | -1.35 -1.35", "O2 | 0.50 1.32 0.80 | -0.09 0.10 0.11 | 0.07 0.00 | -1.33 -1.34", "O3 | -2.77 -1.18 1.40 | 0.01 0.00 0.00 | 0.00 0.00 | -1.41 -1.42", "O4 | -1.79 1.54 -1.13 | 0.00 0.01 0.00 | 0.00 0.00 | -1.41 -1.42", "O5 | 2.96 -1.11 -1.34 | 0.06 -0.08 -0.03 | 0.07 0.00 | -1.40 -1.40", "O6 | -0.34 -0.67 2.31 | 0.00 0.00 0.01 | 0.00 0.00 | -1.36 -1.37", "O7 | -2.29 1.61 1.60 | -0.02 0.00 0.01 | 0.00 0.00 | -1.40 -1.40", "O8 | -2.27 -1.08 -1.34 | 0.00 0.01 0.00 | 0.00 0.00 | -1.42 -1.42", "O9 | 2.43 -1.14 1.29 | -0.01 -0.02 0.02 | 0.01 0.00 | -1.41 -1.41", "Hf1 | 2.27 0.45 -2.73 | -0.01 -0.02 0.08 | 0.19 0.00 | 2.61 2.56", "Hf2 | 1.84 2.57 -0.16 | -0.02 -0.07 -0.03 | 0.12 0.00 | 2.66 2.56", "O10 | 1.12 2.06 -2.10 | 0.03 0.06 -0.07 | 0.04 0.00 | -1.36 -1.36", "Hf3 | 4.01 0.03 0.31 | -0.06 0.01 -0.03 | 0.07 0.00 | 2.72 2.66", "Hf4 | 4.49 -2.16 -2.30 | 0.03 -0.01 -0.03 | 0.02 0.00 | 2.76 2.74", "O11 | 2.47 4.05 1.30 | 0.01 -0.01 0.01 | 0.00 0.00 | -1.41 -1.41"]}, "curves_in_HSE06": {"columns": "x | Q in u½Å | the cell's energy in eV above its own minimum, of Lu_Hf–Cu_i(-1) | of Lu_Hf–Cu_i(-2). Brackets mark a point that the curve leaves out, as one charge's electrons are changing their state there or before it, and a dash one that wasn't obtained.", "points": ["-3.02 | -7.59 | (4.208) | –", "-1.67 | -4.21 | (1.065) | –", "-0.96 | -2.42 | 0.550 | (1.718)", "-0.44 | -1.12 | 0.130 | (1.219)", "0.00 | 0.00 | 0.000 | 0.664", "0.25 | 0.63 | 0.044 | 0.390", "0.50 | 1.26 | 0.179 | 0.179", "0.75 | 1.89 | 0.408 | 0.046", "1.00 | 2.52 | 0.732 | 0.000", "1.44 | 3.61 | 1.528 | 0.149", "1.87 | 4.71 | 2.623 | 0.608", "2.32 | 5.83 | 4.038 | 1.405", "2.78 | 7.00 | 5.838 | 2.603"]}, "host_crystal": {"primitive_cell_Å": ["5.1136 0.0000 -0.0068", "0.0000 5.1816 0.0000", "-0.8647 0.0000 5.2237"], "supercell_matrix": [[-1, 2, -1], [1, 2, 1], [2, -1, -1]], "nearest_image_Å": 12.4, "means_over_directions_in_r²SCAN": {"optical_permittivity": 4.55, "static_permittivity": 17.6, "mean_longitudinal_optical_phonon_meV": 83}, "masses_of_one_band_and_valley_in_HSE06": {"electron": {"density_of_states": 1.6, "harmonic_mean": 1.3}, "hole": {"density_of_states": 3.1, "harmonic_mean": 2.7}}}, "notes_on_the_results": {"notes_with_values_in_HSE06_unless_they_name_another_method": ["Lu_Hf–Cu_i(-1) is never the lowest charge (a negative U), by at least 0.14 eV: 0 and -2 are equal at 5.04 eV from the valence band's edge."]}, "run_times": ["HSE06 relaxation and search for lower electronic states in our DFT code, 3 runs (145 atoms): 35 to 37 s each on one H100.", "HSE06 in our DFT code: both charges' relaxations, the points of both curves, and the searches for lower electronic states (145 atoms): 255 s on one H100.", "HSE06 relaxation of the perfect supercell, and band edges in the primitive cell, in our DFT code (144 atoms): 19 s on one H200.", "HSE06 electron–phonon couplings with the band edges in our DFT code (145 atoms): 183 s on one H100.", "DD-r²SCAN in our DFT code: both charges' relaxations, the points of both curves, and the searches for lower electronic states (145 atoms): 368 s on one H100.", "DD-r²SCAN relaxation of the perfect supercell, and band edges in the primitive cell, in our DFT code (144 atoms): 17 s on one H200.", "HISS in our DFT code: both charges' relaxations, the points of both curves, and the searches for lower electronic states (145 atoms): 328 s on one H100.", "HISS relaxation of the perfect supercell, and band edges in the primitive cell, in our DFT code (144 atoms): 49 s on one H200.", "r²SCAN in our DFT code: both charges' relaxations, the points of both curves, and the searches for lower electronic states (145 atoms): 1,679 s on 32 vCPUs (AMD EPYC 9755).", "r²SCAN relaxation of the perfect supercell, and band edges in the primitive cell, in our DFT code (144 atoms): 20 s on 32 vCPUs (AMD EPYC)."]}